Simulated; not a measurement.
{"formula": "CaGaSbO5", "space_group": "C2/c", "property": "relaxed structure and formation energy", "method": {"name": "r²SCAN", "program": "dft", "known_error": "On oxides and halides in our tests, it missed measured formation enthalpies by 0.07 eV per atom and volumes by 1% on average. Its competing phases and elements may have used one too. Put on one zero, their energies agreed within 0.13 meV per atom in nine of ten, but about one magnetic run in fifty ended in another state."}, "notes": ["A learned potential took the relaxation's first steps, and DFT finished it. No distortion of lower symmetry was looked for, except any that an order of spins or orbitals brings, so the crystal may be unstable against one.", "The values with spin–orbit coupling rest on a further run, with no atom moved. All the others leave it out.", "The hull is built from a list of measured and predicted phases of these elements, in the same method. Most of those were relaxed by a learned potential and then loosely by DFT, which in a few left the potential's cell as it was.", "A label such as O1 counts that element's sites, in the structure's order.", "Our list of phases has no other structure of this formula, so none was compared.", "The gap in r²SCAN is typically 20 to 30% too narrow, by our tests."], "caution": "Some of these results are doubtful; see the notes after them.", "structure": {"cell": {"a": 6.73, "b": 9.093, "c": 7.323, "beta": 114.33}, "sites": [["Ca", "4e", 0, 0.333, 0.25], ["Ga", "4e", 0, 0.6858, 0.25], ["Sb", "4a", 0, 0, 0], ["O", "4e", 0, 0.0781, 0.25], ["O", "8f", 0.1069, 0.2011, 0.6037], ["O", "8f", 0.1917, 0.4472, 0.9219]], "relaxed_in": "r²SCAN", "before_relaxation": {"source": "a calculated one from the Alexandria database", "space_group": "C2/c", "cell": {"a": 6.851, "b": 9.195, "c": 7.434, "beta": 114.91}, "sites": [["Ca", "4e", 0, 0.3322, 0.25], ["Ga", "4e", 0, 0.6861, 0.25], ["Sb", "4a", 0, 0, 0], ["O", "4e", 0, 0.079, 0.25], ["O", "8f", 0.1059, 0.2022, 0.6029], ["O", "8f", 0.1913, 0.4492, 0.9191]]}}, "values": {"formation_energy_eV_per_atom": -2.274, "energy_above_hull_meV_per_atom": 0, "cohesive_energy_eV_per_atom": 4.98, "band_gap_eV": 3.25, "gap_is_direct": true, "least_direct_gap_eV": 3.25, "density_g_per_cm3": 5.07, "volume_Å3_per_atom": 12.76, "magnetic_order": "none", "formation_energy_with_spin_orbit_eV_per_atom": -2.269, "band_gap_with_spin_orbit_eV": 3.25, "least_direct_gap_with_spin_orbit_eV": 3.25, "dimensions_of_bonding": 3, "is_polar": false, "nearest_neighbours_Å": {"Ga–O": 1.83, "Sb–O": 1.96, "Ca–O": 2.32}, "neighbours": {"Ca": "7 O (1 at 2.32, 4 at 2.43 and 2 at 2.67 Å)", "Ga": "4 O (2 at 1.83 and 2 at 1.84 Å) [GaO₄ tetrahedron, angles 98 to 116°]", "Sb": "6 O (2 at 1.96, 2 at 1.97 and 2 at 2.00 Å) [SbO₆ octahedron, angles 83 to 97°]", "O1": "2 Sb at 1.96 Å (138° apart) and 1 Ca at 2.32 Å", "O2": "1 Ga at 1.83 Å, 1 Sb at 2.00 Å (Ga–O–Sb 125°) and 2 Ca at 2.43 and 2.67 Å", "O3": "1 Ga at 1.84 Å, 1 Sb at 1.97 Å (Ga–O–Sb 136°) and 1 Ca at 2.43 Å"}, "shortest_distances_of_other_pairs_Å": {"Ca–Ga": 3.21, "Ga–Sb": 3.39, "Ca–Sb": 3.45, "Sb–Sb": 3.66, "Ga–Ga": 3.99}, "lowest_mixture_of_other_formulas": [{"formula": "Ca2Sb2O7", "space_group": "Imma", "share_of_atoms": 0.688, "formation_energy_eV_per_atom": -2.36, "structure_is_from": "the Materials Project"}, {"formula": "Ga2O3", "space_group": "C2/m", "share_of_atoms": 0.312, "formation_energy_eV_per_atom": -2.087, "structure_is_from": "the Materials Project"}], "energy_above_that_mixture_meV_per_atom": 0}, "notes_on_the_results": {"notes": ["In a separate calculation of its elastic constants at 0 K, a strain lowered the structure's energy, so it came out mechanically unstable. These values are for it undistorted.", "The formation energy is relative to fcc Ca, α-Ga, rhombohedral Sb and O₂ molecules.", "The relaxed crystal is itself among the listed phases, one from Alexandria.", "No moments survive from a start with parallel spins.", "The band gap is direct, at Γ."]}, "run_times": {"relaxation_and_ground_state": ["The learned potential PET-MAD, first guess at the structure, which DFT may not use (16 atoms): 12 s on 4 vCPUs (Intel Xeon).", "r²SCAN single point, 2 runs (16 atoms): 7 s (30 k-points) and 15 s (48 k-points, spin-polarised) on 4 vCPUs (AMD EPYC).", "r²SCAN single point (16 atoms, 192 k-points): 9 s on 16 vCPUs (AMD EPYC).", "r²SCAN relaxation (16 atoms, 48 k-points, 5 steps): 8 s on 16 vCPUs (AMD EPYC).", "r²SCAN single point with band energies (16 atoms, 48 k-points, bands at 116 k-points): 11 s on 16 vCPUs (AMD EPYC).", "r²SCAN single point with band energies (16 atoms, 48 k-points, bands at 5 k-points): 15 s on 4 vCPUs (Intel Xeon).", "r²SCAN+SOC single point with band energies (16 atoms, 30 k-points, bands at 12 k-points): 14 s on 16 vCPUs (AMD EPYC).", "Together these used 14 vCPU-minutes."]}}